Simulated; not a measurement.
{"formula": "K2NaTcO4", "space_group": "I-4", "property": "spin–orbit splittings at the band edges", "method": {"name": "r²SCAN with spin–orbit coupling", "program": "dft", "known_error": "In our tests on 11 semiconductors with no atom heavier than tellurium, r²SCAN's split-off energies were typically 5% under the measured ones (in Carrier and Wei, arXiv:cond-mat/0403409), while its gaps are usually too narrow, and its spin splittings have had only one test against measurement (Sakano et al., arXiv:1205.3005)."}, "notes": ["The bands, and so the gap, were made self-consistent with spin–orbit coupling, with no atom moved.", "Coordinates of k are in the reciprocal axes of the conventional cell."], "caution": "Some of these results are doubtful; see the notes after them.", "structure": {"cell": {"a": 6.046, "c": 7.365}, "sites": [["K", "2a", 0, 0, 0], ["K", "2c", 0, 0.5, 0.25], ["Na", "2b", 0, 0, 0.5], ["Tc", "2d", 0, 0.5, 0.75], ["O", "8g", 0.1666, 0.2736, 0.6651]], "relaxed_in": "r²SCAN", "starting_structure": "a calculated one from the Alexandria database"}, "values": {"r²SCAN_gap_without_the_coupling_eV": 0.75, "r²SCAN_gap_with_the_coupling_eV": 0.75, "valence_top_at": "near k = (0.08, 0.08, 0)", "conduction_bottom_at": "zone-boundary point k = (0, 0, 1)", "valence_spin_splitting_meV": 15, "valence_spin_splitting_coefficient_α_eV_Å": 0.06, "conduction_spin_splitting_meV": 0, "conduction_spin_splitting_coefficient_α_eV_Å": "under 0.05"}, "ground_state": {"method": "r²SCAN", "program": "dft", "energy_above_hull_meV_per_atom": 42, "magnetic_order": "none"}, "notes_on_the_results": {"notes": ["r²SCAN's gap with the coupling, 0.75 eV, is well under HSE06's with spin–orbit coupling, 1.95, which can make the spin splittings many times too large.", "Without the coupling, neither edge is a threefold level that lies clear of the other bands, so no split-off energy is given.", "Spins at the valence edge: the band's two branches lie 15 meV apart. The edge lies 0.122 Å⁻¹ from Γ, where time reversal makes them meet, and 3.3 meV higher than the band there. Near Γ they part by 2αk, with a linear coefficient α of 0.06 eV Å across [0 0 1] and next to nothing along it. The spins turn the opposite way to k as k goes round the point, in Dresselhaus's pattern. Their component along any one axis makes up at most 50% of their squared length, with each direction of k weighted by its splitting squared. Rashba's pattern makes up 0% of the spins' squared length, with the same weights.", "Spins at the conduction edge: the band's two branches lie within 1 meV of each other. Near the zone-boundary point k = (0, 0, 1) they have no splitting that is linear in k, or one with a coefficient under 0.05 eV Å. The fit gives about 0.042, which is too small to be resolved here.", "The remaining notes are on the crystal's structure and ground state.", "At its size, the gap in r²SCAN is typically 20 to 40% too narrow, by our tests, and can be under half the real one."]}, "run_times": {"this_property": ["r²SCAN+SOC single point with band energies (8 atoms, 5×5×5 k-mesh, with a search for the band edges over many further k-points): 14 s on 16 vCPUs (Intel Xeon)."]}}